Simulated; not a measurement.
{"formula": "Mn5Rh6Ga", "space_group": "Immm", "property": "relaxed structure and formation energy", "method": {"name": "r²SCAN", "program": "dft", "known_error": "On magnetic metals in our tests, it missed measured formation enthalpies by 0.08 eV per atom and volumes by 2% on average. Its competing phases and elements may have used any of our builds. Put on one zero, their energies agreed within 0.13 meV per atom in nine of ten, but about one magnetic run in fifty ended in another state."}, "notes": ["A learned potential took the relaxation's first steps, and DFT finished it. No distortion of lower symmetry was looked for, except any that an order of spins or orbitals brings, so the crystal may be unstable against one.", "The hull is built from a list of measured and predicted phases of these elements, in the same method. Most of those were relaxed by a learned potential and then loosely by DFT, which in a few left the potential's cell as it was.", "In our tests the cohesive energies of 22 transition metals missed by 0.4 eV per atom on average, and a compound carries its elements' errors in proportion.", "The states at the Fermi level are averaged over about 0.1 eV.", "A label such as Mn1 counts that element's sites, in the structure's order.", "The formation energy is relative to antiferromagnetic δ-Mn (lower in r²SCAN than its usual form), fcc Rh and α-Ga.", "Our list of phases has no other structure of this formula, so none was compared.", "r²SCAN can give a metal moments that are too large, or that the real one lacks, and can choose the wrong order.", "r²SCAN's large moments on Mn made several metals' volumes over 5% too large in our tests."], "caution": "Some of these results are doubtful; see the notes after them.", "structure": {"cell": {"a": 4.324, "b": 5.95, "c": 12.964}, "sites": [["Mn", "2a", 0, 0, 0], ["Mn", "4i", 0, 0, 0.3303], ["Mn", "4j", 0.5, 0, 0.1661], ["Rh", "4h", 0, 0.2426, 0.5], ["Rh", "8l", 0, 0.2534, 0.1647], ["Ga", "2d", 0.5, 0, 0.5]], "relaxed_in": "r²SCAN", "before_relaxation": {"source": "a calculated one from the Alexandria database", "space_group": "Immm", "cell": {"a": 4.288, "b": 6.065, "c": 12.867}, "sites": [["Mn", "2a", 0, 0, 0], ["Mn", "4i", 0, 0, 0.334], ["Mn", "4j", 0.5, 0, 0.1659], ["Rh", "4h", 0, 0.2504, 0.5], ["Rh", "8l", 0, 0.2501, 0.1674], ["Ga", "2d", 0.5, 0, 0.5]]}}, "values": {"formation_energy_eV_per_atom": -0.507, "energy_above_hull_meV_per_atom": 0, "cohesive_energy_eV_per_atom": 4.81, "band_gap_eV": 0.0, "states_at_fermi_level_per_eV_per_atom": 0.47, "unenhanced_sommerfeld_coefficient_mJ_per_K2_per_mol_of_atoms": 1.11, "density_g_per_cm3": 9.58, "volume_Å3_per_atom": 13.9, "magnetic_order": "antiferromagnetic", "kind_of_order_is_decided_in_this_method": true, "net_moment_μB_per_formula_unit": 0.0, "dimensions_of_bonding": 3, "is_polar": false, "nearest_neighbours_Å": {"Rh–Ga": 2.59, "Mn–Rh": 2.61}, "neighbours": {"Mn1": "8 Rh (4 at 2.61 and 4 at 2.65 Å), 2 Ga at 2.97 Å and 4 Mn at 3.05 Å", "Mn2": "8 Rh (4 at 2.61, 2 at 2.62 and 2 at 2.63 Å) and 4 Mn (2 at 2.98 and 2 at 3.03 Å)", "Mn3": "8 Rh at 2.64 Å and 6 Mn (2 at 2.98, 2 at 3.03 and 2 at 3.05 Å)", "Rh1": "2 Ga at 2.60 Å, 6 Mn (2 at 2.63, 2 at 2.64 and 2 at 2.65 Å) and 6 Rh (1 at 2.89, 4 at 3.04 and 1 at 3.06 Å)", "Rh2": "1 Ga at 2.59 Å, 7 Mn (3 at 2.61, 1 at 2.62 and 3 at 2.64 Å) and 6 Rh at 2.93 to 3.09 Å", "Ga": "8 Rh (4 at 2.59 and 4 at 2.60 Å) and 2 Mn at 2.97 Å"}, "lowest_mixture_of_other_formulas": [{"formula": "MnRh", "space_group": "Pm-3m", "share_of_atoms": 0.667, "formation_energy_eV_per_atom": -0.42, "structure_is_from": "the Materials Project"}, {"formula": "Rh2MnGa", "space_group": "Fm-3m", "share_of_atoms": 0.333, "formation_energy_eV_per_atom": -0.681, "structure_is_from": "the Materials Project"}], "energy_above_that_mixture_meV_per_atom": -1}, "notes_on_the_results": {"notes": ["In its magnetic order, a distortion strains the crystal by up to 0.3%, which is averaged out in the structure that is given."]}, "run_times": {"relaxation_and_ground_state": ["The learned potential PET-OMat, first guess at the structure, which DFT may not use (12 atoms): 8 s on 4 vCPUs (AMD EPYC).", "r²SCAN single point, 12 runs (12 atoms, spin-polarised): from 22 s (72 k-points) to 53 s (243 k-points, light settings) on 4 vCPUs (Intel Xeon), summing to 8.0 min.", "r²SCAN single point, 25 runs (spin-polarised): from 7 s (12 atoms, 400 k-points, light settings) to 53 s (24 atoms, 288 k-points) on 16 vCPUs, summing to 11 min.", "r²SCAN relaxation, 5 runs (spin-polarised): from 18 s (12 atoms, 540 k-points, 4 steps) to 30 s (24 atoms, 135 k-points, 6 steps) on 16 vCPUs, summing to 2.0 min.", "r²SCAN single point with band energies (24 atoms, 288 k-points, bands at 218 k-points, spin-polarised): 87 s on 16 vCPUs (AMD EPYC).", "Together these used 4.3 vCPU-hours."]}}